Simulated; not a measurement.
{"formula": "Cs5LiFe2F12", "space_group": "R-3m", "property": "effective masses", "method": {"name": "r²SCAN+U without spin–orbit coupling or phonons, as the bare bands' conductivity masses, averaged over each edge's carriers at 300 K", "program": "The DFT code and BoltzTraP2 26.3.1"}, "notes": ["A carrier's mass is the harmonic mean over directions.", "The distance to the next band is the least at one k-point, among the states within 0.1 eV of the edge.", "The moments are held in their order, which a real crystal may have lost at 300 K. Another order, even of nearly the same energy, can halve or double a heavy mass.", "Values are capped at 50 mₑ. A heavier mass is only rough, and the interpolation's noise can make it far too light.", "These masses can depend strongly on the U, and with the same U two codes differed by a quarter in one of our tests. Real carriers in such a crystal may hop as small polarons, which are left out.", "Coordinates of k are in the reciprocal axes of the conventional cell.", "The remaining notes are on the crystal's structure and ground state.", "In our tests on five chlorides and bromides, the gap in r²SCAN with a U was up to 1.5 eV too narrow. We have tested no fluoride, whose gap may be several eV too narrow.", "r²SCAN+U can choose the wrong magnetic order, or give one to a crystal that really has none."], "caution": "Some of these results are doubtful; see the notes after them.", "structure": {"cell": {"a": 6.322, "c": 34.301}, "sites": [["Cs", "3a", 0, 0, 0], ["Cs", "6c", 0, 0, 0.135], ["Cs", "6c", 0, 0, 0.268], ["Li", "3b", 0, 0, 0.5], ["Fe", "6c", 0, 0, 0.4237], ["F", "18h", 0.1386, 0.8614, 0.4609], ["F", "18h", 0.1476, 0.8524, 0.6062]], "relaxed_in": "r²SCAN+U (U = 2.5 eV on Fe)", "starting_structure": "a calculated one from the Open Quantum Materials Database"}, "values": {"electron_mass_mₑ": "over 50", "electron_masses_by_direction_mₑ": {"in the ab plane": "over 50", "along c": "over 50"}, "electron_density_of_states_mass_mₑ": 42, "effective_density_of_conduction_states_at_300_K_per_cm3": 6.9e+21, "conduction_bottom_at": "zone-boundary point k = (0, 0.5, 1)", "distance_to_the_next_conduction_band_of_its_spin_eV": 0.0, "hole_mass_mₑ": "over 50", "hole_masses_by_direction_mₑ": {"in the ab plane": "over 50", "along c": "over 50"}, "hole_density_of_states_mass_mₑ": 43, "effective_density_of_valence_states_at_300_K_per_cm3": 7.1e+21, "valence_top_at": "zone-boundary point k = (0, 0.5, 1)", "distance_to_the_next_valence_band_of_its_spin_eV": 0.0}, "ground_state": {"method": "r²SCAN+U", "program": "dft", "energy_above_hull_meV_per_atom": 0, "magnetic_order": "antiferromagnetic", "kind_of_order_is_decided_in_this_method": false}, "notes_on_the_results": {"notes": ["Electrons, whose edge lies at the zone-boundary point k = (0, 0.5, 1): 100 mₑ in the ab plane and over 100000 along c, with a harmonic mean of 150. Their density-of-states mass, with all bands and valleys, is 42.4 mₑ. At the edge's own wavevector, the next band of its spin lies 0.04 eV higher. Among the states within 0.1 eV of the edge, that vertical distance falls to zero.", "Holes, whose edge lies at the zone-boundary point k = (0, 0.5, 1): 810 mₑ in the ab plane and 1800 along c, with a harmonic mean of 990. Their density-of-states mass, with all bands and valleys, is 43.0 mₑ. At the edge's own wavevector, the next band of its spin lies 0.02 eV lower. Among the states within 0.1 eV of the edge, that vertical distance falls to zero.", "The remaining notes are on the crystal's structure and ground state.", "The crystal's relaxation moved far from the starting structure.", "The magnetic order is undecided, since the lowest states are too close to rank with confidence.", "The gap depends on the order: in r²SCAN+U and on the same k-points, another state, with a net moment of 10.0 μB per formula unit, has a gap that is 0.10 eV narrower."], "on_the_method": {"known_error": "We have no test on magnets or on bands as narrow as its electrons' and holes', whose masses depend strongly on the functional and the U, and whose real carriers often hop as small polarons."}}, "run_times": {"this_property": ["r²SCAN+U single point with band energies, 4 runs (20 atoms, 108 k-points, spin-polarised): from 38 s (bands at 28 k-points) to 4.7 min (bands at 320 k-points) on 16 vCPUs, summing to 7.8 min.", "BoltzTraP2, band interpolation and Boltzmann transport (20 atoms, 10 bands, 28 irreducible k-points): 4 s on 4 vCPUs (AMD EPYC).", "Together these used 2.1 vCPU-hours."]}}